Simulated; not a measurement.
{"formula": "Rb2MgBr3Cl", "space_group": "Immm", "property": "spin–orbit splittings at the band edges", "method": {"name": "r²SCAN with spin–orbit coupling", "program": "dft", "known_error": "In our tests on 11 semiconductors with no atom heavier than tellurium, r²SCAN's split-off energies were typically 5% under the measured ones (in Carrier and Wei, arXiv:cond-mat/0403409), while its gaps are usually too narrow, and its spin splittings have had only one test against measurement (Sakano et al., arXiv:1205.3005)."}, "notes": ["The bands, and so the gap, were made self-consistent with spin–orbit coupling, with no atom moved.", "The crystal has an inversion, which with time reversal keeps every level twofold, so no band's spins are split.", "Coordinates of k are in the reciprocal axes of the conventional cell.", "The remaining notes are on the crystal's structure and ground state.", "The gap of a halide in r²SCAN+rVV10 is typically 25 to 35% too narrow, by our tests."], "values": {"r²SCAN_gap_without_the_coupling_eV": 4.91, "r²SCAN_gap_with_the_coupling_eV": 4.85, "valence_top_at": "zone-boundary point k = (0.5, 0.5, 0)", "conduction_bottom_at": "Γ", "valence_spin_splitting_meV": 0, "valence_spin_splitting_coefficient_α_eV_Å": 0, "conduction_spin_splitting_meV": 0, "conduction_spin_splitting_coefficient_α_eV_Å": 0}, "structure": {"cell": {"a": 4.971, "b": 5.255, "c": 16.954}, "sites": [["Rb", "4i", 0, 0, 0.3586], ["Mg", "2a", 0, 0, 0], ["Br", "2d", 0.5, 0, 0.5], ["Br", "4i", 0, 0, 0.1586], ["Cl", "2b", 0, 0.5, 0.5]], "relaxed_in": "r²SCAN+rVV10", "starting_structure": "a calculated one from the Alexandria database"}, "ground_state": {"method": "r²SCAN+rVV10", "program": "dft", "energy_above_hull_meV_per_atom": 7, "magnetic_order": "none"}, "notes_on_the_results": {"notes": ["Without the coupling, neither edge is a threefold level that lies clear of the other bands, so no split-off energy is given."]}, "run_times": {"this_property": ["r²SCAN single point, 2 runs (7 atoms): 5 s (48 k-points) and 16 s (200 k-points) on 4 vCPUs (Intel Xeon).", "r²SCAN single point with band energies, 2 runs (7 atoms, 48 k-points): 11 s (bands at 19 k-points) and 14 s (bands at 63 k-points) on 4 vCPUs (Intel Xeon).", "r²SCAN+SOC single point with band energies (7 atoms, 48 k-points, with a search for the band edges over many further k-points): 20 s on 16 vCPUs (Intel Xeon).", "Together these used 8.4 vCPU-minutes."]}}